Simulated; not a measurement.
{"formula": "YbS", "space_group": "Fm-3m", "property": "the elastic constants, and the bulk, shear and Young's moduli", "method": {"name": "small strains, starting from the crystal as relaxed in optB88-vdW", "program": "VASP 6.6.1", "run_in": "optB88-vdW", "as_run": ["VASP strained the relaxed crystal, in optB88-vdW."], "in_general": "The cell is strained slightly along each independent direction, its atoms are relaxed, and the elastic constants are read from the stresses, in the ground state's own method and magnetic order. The moduli are Hill's means for a dense polycrystal at 0 K. They say how a perfect crystal gives at first, and nothing of when it yields or breaks. Our DFT code, VASP or ABINIT gives the forces and stresses, and our own scripts fit the constants to them. Outside our DFT code they also relax the atoms, and they correct VASP's stress for its cutoff."}, "notes": ["VASP strained the relaxed crystal, in optB88-vdW."], "values": {"bulk_modulus_in_GPa": 46, "shear_modulus_in_GPa": 52, "Young's_modulus_in_GPa": 113}, "structure": {"cell": {"a": 5.565}, "sites": [["Yb", "4a", 0, 0, 0], ["S", "4b", 0.5, 0.5, 0.5]], "relaxed_in": "optB88-vdW", "starting_structure": "a measured one from the Crystallography Open Database"}, "notes_on_the_results": {"notes": ["Elastic constants in GPa (atoms relaxed under strains of about 2%): C₁₁ = 155, C₁₂ = −9.1, C₄₄ = 38.3.", "A polycrystal, by Hill's mean: bulk modulus 45.6 GPa, shear modulus 52.2 GPa, Young's modulus 113 GPa, Poisson's ratio 0.09."]}, "run_times": {"this_calculation": ["The learned potential PET-OMat, finite-difference Hessian to precondition DFT's relaxation, 2 runs (2 atoms): 1 s each on 4 vCPUs (AMD EPYC).", "VASP, optB88-vdW relaxation in a fixed cell for the elastic constants, 2 runs (2 atoms, 21×21×21 k-mesh, 1 step): 2.0 to 3.9 min each on 16 vCPUs (AMD EPYC).", "Together these used 95 vCPU-minutes."]}}